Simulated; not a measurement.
{"formula": "TaW7", "space_group": "Im-3m", "property": "phonon spectrum", "method": {"name": "harmonic phonons by finite displacements in r²SCAN", "program": "The DFT code for the forces and phonopy 4.13 for the interpolation, with our own scripts for the force constants and sums", "known_error": "In our tests on crystals that r²SCAN makes metals without moments, the entropy at 298 K was typically 2% from the measured one and at worst 13% too low (13 crystals), the highest optical frequency at Γ, without any longitudinal shift, typically 4% and at worst 14% (14), and the zone's boundary wasn't tested."}, "notes": ["The force constants are from frozen waves at 3 distinct wavevectors, on a superlattice that is at least 11 Å across.", "The electrons are smeared by 0.15 eV, which weakens any anomaly that comes from the Fermi surface.", "The sums over the modes are given whether or not the crystal survives to each temperature, and leave out anharmonicity, thermal expansion and the electrons' part.", "The k-points can move a metal's low modes far: in our tests a denser mesh raised one by half in one metal, and made a large imaginary one real in another.", "An instability that the Fermi surface causes between the calculated wavevectors could be missed, as could a weak one to a uniform strain.", "The Debye temperature is that of a Debye spectrum with the same mean frequency, and can lie far from the usual one, which rests on the sound waves.", "The dispersion's lines are in the reciprocal axes of the conventional cell, and run from Γ up to the wave that doubles the primitive cell. A point with * is interpolated, which is least sure for the lowest branches, and can make a real mode imaginary.", "The values leave out spin–orbit coupling."], "structure": {"cell": {"a": 6.361}, "sites": [["Ta", "2a", 0, 0, 0], ["W", "6b", 0, 0.5, 0.5], ["W", "8c", 0.25, 0.25, 0.25]], "relaxed_in": "r²SCAN", "starting_structure": "an ordered model of a disordered alloy, made by putting other elements into a structure from the Materials Project or the Crystallography Open Database and relaxing it with the learned potential PET-OMat"}, "values": {"has_imaginary_modes": false, "highest_frequency_cm-1": 228, "optical_frequencies_at_gamma_cm-1": [136, 136, 145, 145, 145, 154, 154, 154, 156, 156, 156, 171, 199, 199, 199, 217, 217, 217, 228, 228, 228], "frequencies_at_zone_boundary_cm-1": {"N": [100, 101, 106, 106, 154, 154, 156, 156, 160, 163, 164, 167, 169, 170, 172, 174, 190, 191, 197, 198, 199, 206, 209, 221], "H": [130, 130, 130, 131, 131, 131, 132, 132, 132, 136, 136, 136, 181, 181, 181, 182, 182, 182, 202, 202, 205, 208, 208, 208]}, "dispersion_cm-1": {"(ζ, 0, 0)": {"ζ = 0": [0, 0, 0, 136, 136, 145, 145, 145, 154, 154, 154, 156, 156, 156, 171, 199, 199, 199, 217, 217, 217, 228, 228, 228], "ζ = 1/4*": [36, 36, 68, 135, 142, 143, 143, 152, 154, 155, 155, 157, 158, 158, 170, 193, 193, 205, 212, 212, 213, 224, 224, 224], "ζ = 1/2*": [71, 71, 127, 133, 138, 138, 145, 151, 152, 154, 154, 165, 165, 170, 174, 178, 178, 202, 202, 205, 210, 213, 213, 221], "ζ = 3/4*": [104, 104, 131, 133, 133, 139, 139, 140, 142, 142, 157, 157, 173, 173, 173, 180, 180, 191, 191, 201, 205, 208, 208, 221], "ζ = 1": [130, 130, 130, 131, 131, 131, 132, 132, 132, 136, 136, 136, 181, 181, 181, 182, 182, 182, 202, 202, 205, 208, 208, 208]}, "(ζ, ζ, 0)": {"ζ = 0": [0, 0, 0, 136, 136, 145, 145, 145, 154, 154, 154, 156, 156, 156, 171, 199, 199, 199, 217, 217, 217, 228, 228, 228], "ζ = 1/8*": [26, 28, 47, 137, 139, 144, 146, 147, 152, 155, 155, 156, 157, 159, 170, 196, 199, 200, 214, 214, 215, 225, 226, 227], "ζ = 1/4*": [51, 56, 92, 132, 141, 145, 145, 150, 152, 158, 158, 159, 160, 169, 170, 188, 198, 201, 206, 208, 211, 216, 220, 225], "ζ = 3/8*": [77, 82, 119, 126, 131, 150, 151, 153, 155, 161, 163, 164, 166, 172, 178, 180, 189, 197, 201, 201, 204, 207, 213, 222], "ζ = 1/2": [100, 101, 106, 106, 154, 154, 156, 156, 160, 163, 164, 167, 169, 170, 172, 174, 190, 191, 197, 198, 199, 206, 209, 221]}, "(ζ, ζ, ζ)": {"ζ = 0": [0, 0, 0, 136, 136, 145, 145, 145, 154, 154, 154, 156, 156, 156, 171, 199, 199, 199, 217, 217, 217, 228, 228, 228], "ζ = 1/4*": [68, 68, 108, 140, 140, 145, 146, 146, 147, 154, 154, 167, 171, 171, 174, 192, 196, 196, 202, 202, 209, 209, 221, 221], "ζ = 1/2*": [131, 131, 131, 131, 131, 131, 134, 134, 172, 172, 172, 174, 175, 175, 175, 183, 192, 192, 192, 192, 192, 206, 206, 206], "ζ = 3/4*": [115, 117, 117, 122, 122, 122, 159, 159, 163, 165, 166, 166, 170, 170, 170, 179, 179, 181, 193, 193, 194, 213, 213, 221], "ζ = 1": [130, 130, 130, 131, 131, 131, 132, 132, 132, 136, 136, 136, 181, 181, 181, 182, 182, 182, 202, 202, 205, 208, 208, 208]}}, "density_of_states": {"bin_width_cm-1": 20, "percent_of_modes": [0, 0, 1, 2, 3, 5, 10, 20, 23, 16, 16, 4]}, "mean_frequency_cm-1": 165, "mean_frequency_by_element_cm-1": {"Ta": 171, "W": 164}, "debye_temperature_of_the_mean_frequency_K": 316, "widest_gap_cm-1": 0, "zero_point_energy_meV_per_atom": 30.7, "vibrational_free_energy_meV_per_atom": {"50 K": 30, "100 K": 28, "200 K": 10, "298 K": -18, "600 K": -148, "1000 K": -380}, "vibrational_entropy_J_per_K_mol_atoms": {"50 K": 2.0, "100 K": 9.5, "200 K": 23.0, "298 K": 32.1, "600 K": 49.1, "1000 K": 61.7}, "isochoric_heat_capacity_J_per_K_mol_atoms": {"50 K": 5.7, "100 K": 15.9, "200 K": 22.1, "298 K": 23.6, "600 K": 24.6, "1000 K": 24.8}, "isochoric_specific_heat_at_298_K_J_per_g_K": 0.129, "mean_on_site_force_constant_N_per_m": {"Ta": 329, "W": 305}, "rms_displacement_along_one_axis_at_298_K_Å": {"Ta": 0.045, "W": 0.046}, "rms_displacement_along_one_axis_at_0_K_Å": {"Ta": 0.025, "W": 0.025}}, "ground_state": {"method": "r²SCAN", "program": "dft", "energy_above_hull_meV_per_atom": 2, "magnetic_order": "none"}, "notes_on_the_results": {"notes": ["The zone's boundary is listed only where a wave doubles the cell. The softest mode there has 75% of its kinetic energy on W and 25% on Ta, and moves the atoms mostly across the wavevector.", "The spectrum has no gap wider than 6 cm⁻¹."]}, "run_times": {"this_property": ["r²SCAN single point (8 atoms, 864 k-points): 13 s on 4 vCPUs (AMD EPYC).", "r²SCAN single point, 9 runs: from 26 s (8 atoms, 864 k-points) to 67 s (16 atoms, 432 k-points) on 16 vCPUs, summing to 6.8 min.", "phonopy, phonon spectrum and thermal properties from given force constants (8 atoms): 1 s on 4 vCPUs (Intel Xeon).", "phonopy, phonon density of states from given force constants (8 atoms): 2 s on 4 vCPUs (AMD EPYC).", "phonopy, phonon dispersion from given force constants (8 atoms): 2 s on 4 vCPUs (AMD EPYC).", "Together these used 1.8 vCPU-hours."]}}